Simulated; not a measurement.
{"formula": "Hf2VPd4As4", "space_group": "Pm", "property": "electric field gradients and quadrupole couplings", "method": {"name": "r²SCAN", "program": "dft", "known_error": "In our tests on 74 crystals, none a known magnet or with a U, 83 quadrupole couplings lay typically 10% from the measured ones, but small ones can be far off, and in four salts with nearly degenerate d orbitals Fe's Mössbauer splittings were mostly 1.6 to 3 times too large."}, "notes": ["The gradients are for atoms at rest. Vzz is the tensor's principal value of largest size. A coupling is the size of eQVzz/h, for the isotope's tabulated quadrupole moment Q (Stone, IAEA, INDC(NDS)-0833, 2021). A site's number counts its element's sites in the structure's order.", "Spin–orbit coupling is left out, which can move the gradients at and beside Hf. In our tests it moved some heavy elements' by next to nothing, and Bi's in Bi₂Se₃ by over half.", "The gradients are those of the magnetic state, whose order, uneven filling of the orbitals or slight distortion can give a site a gradient or an asymmetry that the structure's symmetry forbids. Where it makes a site's atoms differ, the largest is given. An NQR line leaves out the hyperfine field of that order, which would split it.", "The remaining notes are on the crystal's structure and ground state.", "r²SCAN can give a metal moments that are too large, or that the real one lacks, and can choose the wrong order."], "caution": "Some of these results are doubtful; see the notes after them.", "structure": {"cell": {"a": 6.395, "b": 3.897, "c": 7.648, "beta": 90.8}, "sites": [["Hf", "1a", 0, 0, 0], ["Hf", "1b", 0.0866, 0.5, 0.3799], ["V", "1a", 0.5077, 0, 0.8657], ["Pd", "1a", 0.3975, 0, 0.2609], ["Pd", "1a", 0.9073, 0, 0.6303], ["Pd", "1b", 0.1829, 0.5, 0.7523], ["Pd", "1b", 0.6909, 0.5, 0.1224], ["As", "1a", 0.325, 0, 0.5767], ["As", "1a", 0.7975, 0, 0.3161], ["As", "1b", 0.2938, 0.5, 0.0622], ["As", "1b", 0.7543, 0.5, 0.8011]], "relaxed_in": "r²SCAN", "starting_structure": "a calculated one from the Open Quantum Materials Database"}, "values": {"sites": {"Hf1": {"Vzz_1e21_V_per_m2": -8.49, "asymmetry": 0.53, "isotope": "177Hf", "quadrupole_coupling_size_MHz": 692, "highest_NQR_line_MHz": 144}, "Hf2": {"Vzz_1e21_V_per_m2": 10.4, "asymmetry": 0.69, "isotope": "177Hf", "quadrupole_coupling_size_MHz": 849, "highest_NQR_line_MHz": 173}, "V": {"Vzz_1e21_V_per_m2": 0.76, "asymmetry": 0.84, "isotope": "51V", "quadrupole_coupling_size_MHz": 0.954, "highest_NQR_line_MHz": 0.189}, "Pd1": {"Vzz_1e21_V_per_m2": null}, "Pd2": {"Vzz_1e21_V_per_m2": null}, "Pd3": {"Vzz_1e21_V_per_m2": null}, "Pd4": {"Vzz_1e21_V_per_m2": null}, "As1": {"Vzz_1e21_V_per_m2": 13.2, "asymmetry": 0.69, "Vzz_axis": "at 52° to its shortest bond (to Pd)", "isotope": "75As", "quadrupole_coupling_size_MHz": 99.5, "highest_NQR_line_MHz": 53.5}, "As2": {"Vzz_1e21_V_per_m2": 2.57, "asymmetry": 0.17, "Vzz_axis": "at 34° to its shortest bond (to Pd)", "isotope": "75As", "quadrupole_coupling_size_MHz": 19.3, "highest_NQR_line_MHz": 9.71}, "As3": {"Vzz_1e21_V_per_m2": 3.66, "asymmetry": 0.2, "Vzz_axis": "at 13° to its shortest bond (to Pd)", "isotope": "75As", "quadrupole_coupling_size_MHz": 27.5, "highest_NQR_line_MHz": 13.9}, "As4": {"Vzz_1e21_V_per_m2": 9.63, "asymmetry": 0.61, "Vzz_axis": "towards a neighbouring Pd", "isotope": "75As", "quadrupole_coupling_size_MHz": 72.4, "highest_NQR_line_MHz": 38.4}}}, "ground_state": {"method": "r²SCAN", "program": "dft", "energy_above_hull_meV_per_atom": 37, "magnetic_order": "ferromagnetic", "kind_of_order_is_decided_in_this_method": false}, "notes_on_the_results": {"notes": ["In 10²¹ V/m², Vzz comes out as −2.71 (asymmetry 0.36) at Pd1, −3.02 (asymmetry 0.49) at Pd2, +2.62 (asymmetry 0.55) at Pd3 and +1.11 (asymmetry 0.82) at Pd4. That isn't given as a value, since it's what is left of large parts that cancel, on which our codes have disagreed.", "By Löwdin's projections, As1's p orbital along the axis of Vzz holds 1.14 electrons, and the two across it 1.29 each on average; As3's p orbital along the axis of Vzz holds 1.28 electrons, and the two across it 1.30 each on average; As4's p orbital along the axis of Vzz holds 1.19 electrons, and the two across it 1.30 each on average. These counts move charge from anions to cations, so they compare only between sites with like neighbours, and to about 0.03 electron. In our tests an imbalance of under 0.2 electron followed the gradient poorly.", "At Hf1, Hf2 and V, a coarser mesh of k-points may change the gradient by up to a quarter, or by 0.04 × 10²¹ V/m² where it is small.", "Where the asymmetry is near 1, Vzz's sign and axis say little.", "The remaining notes are on the crystal's structure and ground state.", "The magnetic order is undecided, since the lowest states are too close to rank with confidence."]}, "run_times": {"this_property": ["r²SCAN single point with electric field gradients, 2 runs (11 atoms, spin-polarised): 2.0 min (448 k-points) and 3.6 min (960 k-points) on 16 vCPUs (AMD EPYC).", "r²SCAN single point (11 atoms, 448 k-points, spin-polarised): 2.1 min on 16 vCPUs (AMD EPYC).", "Together these used 2.0 vCPU-hours."]}}